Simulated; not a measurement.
{"formula": "SiS2", "space_group": "Ibam", "property": "relaxed structure and ground state", "method": {"name": "PBE", "program": "dft", "in_general": "The crystal is relaxed with density functional theory in a plane-wave PAW code, using PBE, a GGA functional, with spin. DFT starts from a learned potential's guess (PET-MAD or PET-OMat) where that lies near the starting structure, and from the starting structure too where the guess goes far. A few collinear magnetic orders are tried wherever a moment survives, and the relaxation keeps the starting symmetry unless such an order lowers it. All this is at 0 K, for perfectly ordered crystals, without zero-point energy, spin–orbit coupling, a Hubbard U or long-range dispersion forces."}, "caution": "Some of these results are doubtful; see the notes after them.", "values": {"volume_Å3_per_atom": 33.06, "density_g_per_cm3": 1.54, "formation_energy_eV_per_atom": -0.682, "band_gap_eV": 3.09, "least_direct_gap_eV": 3.43, "magnetic_order": "none"}, "structure": {"cell": {"a": 6.366, "b": 11.144, "c": 5.592}, "sites": [["Si", "4a", 0, 0, 0.25], ["S", "8j", 0.1815, 0.1034, 0]], "relaxed_in": "PBE", "starting_structure": "a measured one from the Crystallography Open Database", "before_relaxation": {"space_group": "Ibam", "cell": {"a": 5.6, "b": 9.55, "c": 5.53}, "sites": [["Si", "4a", 0, 0, 0.25], ["S", "8j", 0.208, 0.119, 0]]}}, "measured": ["Measured at an unlisted temperature: a = 5.600 Å, b = 9.550 Å and c = 5.530 Å (Zintl and Loosen, Zeitschrift für Physikalische Chemie, 1935; COD 1010272). Cells that old were often given in kX units, and so may be 0.2% too short. The relaxed volume is 34.1% larger. In the measured cell, the relaxed fractional coordinates put every atom within 0.21 Å of its measured place."], "notes_on_the_results": {"notes": ["Relaxed SiS₂: space group Ibam, 6 atoms in the primitive cell, 33.06 Å³ per atom, 1.54 g/cm³", "Neighbours: Si has 4 S at 2.15 Å [SiS₄ tetrahedron, angles 99 to 115°]. S has 2 Si at 2.15 Å (81° apart). The shortest Si–Si distance is 2.80 Å.", "The strongest bonds, judged by their lengths, form chains, and the shortest contact between those is S–S at 4.39 Å.", "Formation energy: −0.682 eV per atom, from Si (space group Fd-3m) and orthorhombic S₈ (space group Fddd).", "Magnetism: no moments survive from a start with parallel spins.", "Band gap (PBE): 3.09 eV, indirect, from a point near k = (0.55, 0, 0) to a point near k = (0, 1, 0.32). The least direct gap is 3.43 eV, at a point near k = (0.04, 1, 0.18). Here k is in the reciprocal axes of the conventional cell."], "on_the_method": {"caveats": ["Its layers, chains or molecules are all but unbound in this functional, so its volume probably depends on where the relaxation stopped."]}}, "run_times": {"this_calculation": ["PBE single point (6 atoms, 72 k-points, spin-polarised): 3 s on 4 vCPUs (AMD EPYC).", "PBE relaxation, 3 runs (6 atoms): from 3 s (48 k-points, 2 steps) to 7 s (72 k-points, 11 steps) on 4 vCPUs (AMD EPYC), summing to 15 s.", "PBE single point with band energies, 3 runs (6 atoms, 48 k-points): from 4 s (bands at 35 k-points) to 5 s (bands at 56 k-points) on 4 vCPUs (AMD EPYC), summing to 13 s.", "Together these used 2.1 vCPU-minutes."]}}